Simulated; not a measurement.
{"material": "amorphous SiO₂/largely crystalline HfO₂ with an oxide layer of 75% Ce and 25% Ga", "family": "dipole layers between amorphous silica and largely crystalline hafnia", "design": {"dopant": "Ce", "codopant": "Ga", "share": 25}, "added_cations_1e14_per_cm2": {"Ce": 5.44, "Ga": 1.81}, "method": "Learned potentials made this structure. NEP89 quenched the two films, and PET-MAD relaxed them, and then, with every mass set to 25 u, melted the middle of the stack at 5000 K, held it at 3200 K for 4.5 ps, cooled it to 1400 K in 9 ps and then to 100 K, and relaxed it. r²SCAN at 500 eV (PAW, Γ point, dipole correction) then relaxed it for up to 12 steps, towards 0.12 eV/Å. Atoms tagged 0 stayed where the potentials put them, and those tagged 2 moved as one body. The undoped stacks' and crystalline oxides' values were calculated beforehand in the DFT code, with the same PAW files. A threshold shift is the vacuum step of a blank, which is the same stack with a layer of HfO₂, less this stack's.", "check_against_measurements": "This method missed its check: for six elements, differences between mean shifts were 0.32 V off, where 0.25 was allowed and predicting no change gives 0.44. That supports a large change's direction, and not its size. The other quantities are unchecked. No measured shift was compared for Ce. No measured shift was compared for Ga.", "limits": "There is no silicon channel, gate metal or fixed charge, and the layer was put at the interface by hand. The potentials have no explicit long-range electrostatics. PET-MAD's energies favour large dipoles more than r²SCAN's do, so it probably exaggerates differences between layers. The slab's free faces can set its gap. The melt's height is fixed by an assumed volume for each oxide, which the added thickness mostly repeats.", "note": "This is one small glass. Its step scatters from glass to glass by 0.6 to 1.2 V, depending on the layer, so only the mean of many is a prediction. A state's shares are as the DFT code divides it among the atoms, and another division would give other shares.", "zero_of_the_shifts": "The blank only adds HfO₂ to HfO₂, which should shift nothing, yet its vacuum step lies 0.26 ± 0.05 V from that of the stack with no layer, for an unknown cause. So the zero of these shifts is unsure by about that much, and those from the blank were mostly more negative than the measured ones.", "threshold_shift_of_all_cells_V": {"mean": -0.463, "standard_error": 0.065, "cells": 123, "mean_from_the_stack_with_no_layer": -0.201}, "r2SCAN": {"vacuum_step_hafnia_less_silica_eV": -1.109, "slab_gap_eV": 1.119, "highest_filled_state_shares": {"O": 0.94, "Si": 0.0, "Hf": 0.04, "Ce": 0.03, "Ga": 0.0}, "lowest_empty_state_shares": {"O": 0.03, "Si": 0.0, "Hf": 0.0, "Ce": 0.97, "Ga": 0.0}, "threshold_shift_V": -0.513, "largest_force_left_eV_per_angstrom": 0.097, "dopants": {"Ce": {"effective_coordination_number": 4.31, "oxygen_bond_angstrom": 2.171, "share_of_its_oxygens_on_Si": 0.43, "share_of_its_oxygens_on_Hf": 0.68}, "Ga": {"effective_coordination_number": 4.14, "oxygen_bond_angstrom": 1.875, "share_of_its_oxygens_on_Si": 0.25, "share_of_its_oxygens_on_Hf": 0.75}}, "Si_O_Si_bridges": 40, "oxygens_on_one_Si": 16, "O_O_bonds": 0}, "structure_from_the_learned_potentials": {"cell_angstrom": [10.5, 10.5, 29.0], "elements": "O Si O Si O O O Si Si Si Si O O O O O O O Si O O O O O O O O Si Si O O O Si Si Si Si O O O O O Si O Si Si O O Si O O O Si Si Si O O Si O O O O O O O O O O Si Si O O Si O O O O Hf O Hf O Hf O O O O O O O Hf O O O O Hf O Hf Hf Hf Hf Hf O O O O O O O O Hf Hf O O O O O O O O Hf Hf O O Hf O Hf O O Hf O Hf O Hf O O Hf O Hf O Hf Hf O Hf O O Ce O O O Ce Ga Ce O O O Ce O O Ga O O O Ce O O O O Ce", "tags": "11100011011101111000110011011101001011001111000111100000000100000100000112211211111112122112122122112222121111211122211212222222211211212212112211111111111111111111111", "positions_angstrom": [[1.536, 8.13, 15.448], [4.47, 4.766, 11.412], [6.524, 2.516, 9.66], [8.991, 2.382, 6.218], [5.299, 9.043, 7.117], [9.316, 6.219, 5.132], [3.214, 4.59, 12.416], [9.324, 2.122, 11.21], [4.609, 7.704, 7.7], [0.471, 4.792, 10.175], [6.437, 2.32, 11.271], [1.944, 10.2, 10.185], [9.418, 9.768, 7.479], [10.408, 3.433, 11.007], [6.989, 5.92, 9.742], [5.225, 9.337, 13.091], [1.057, 6.136, 10.894], [3.86, 3.095, 8.005], [1.38, 1.75, 6.577], [6.755, 5.609, 5.124], [1.819, 10.498, 17.051], [4.772, 7.58, 9.313], [10.026, 8.776, 5.131], [5.055, 3.831, 5.865], [7.927, 2.632, 11.887], [0.304, 0.594, 14.801], [8.08, 2.36, 7.572], [4.11, 8.689, 14.025], [1.454, 7.662, 13.908], [7.86, 9.803, 12.846], [10.437, 7.407, 7.329], [6.089, 0.732, 11.536], [5.292, 5.45, 5.798], [2.692, 6.386, 6.149], [2.654, 0.882, 9.299], [8.342, 5.941, 8.757], [5.234, 6.209, 11.589], [9.608, 5.293, 9.462], [0.071, 2.704, 6.49], [8.96, 0.892, 5.513], [1.676, 4.197, 9.283], [8.232, 4.515, 16.685], [6.514, 8.472, 10.996], [6.442, 9.712, 12.094], [9.948, 10.167, 5.981], [8.339, 5.241, 7.317], [8.464, 3.611, 5.299], [7.538, 1.56, 8.84], [10.222, 1.168, 12.136], [8.423, 10.391, 15.821], [4.073, 4.908, 9.809], [4.161, 2.634, 6.483], [5.199, 0.071, 7.632], [8.218, 5.172, 5.698], [0.951, 0.298, 5.978], [2.693, 2.35, 5.811], [10.4, 7.28, 5.698], [2.547, 5.174, 7.242], [3.906, 0.121, 8.61], [10.304, 8.579, 9.737], [8.208, 7.57, 8.598], [5.4, 6.366, 7.165], [3.919, 6.022, 5.114], [6.625, 0.3, 8.339], [1.715, 1.569, 8.14], [3.046, 1.989, 10.399], [4.995, 1.237, 6.506], [9.597, 8.398, 8.329], [3.162, 4.442, 8.57], [3.12, 7.67, 7.043], [1.366, 6.71, 5.297], [5.955, 7.055, 10.381], [9.586, 4.765, 17.618], [1.827, 9.715, 23.881], [1.828, 6.217, 23.886], [3.602, 9.698, 15.221], [3.26, 4.925, 20.016], [1.825, 2.715, 23.882], [7.276, 9.486, 17.423], [4.478, 7.275, 14.722], [2.384, 1.134, 15.297], [1.667, 4.425, 18.931], [2.927, 1.886, 19.073], [5.362, 6.064, 20.261], [2.821, 8.167, 13.079], [4.232, 4.468, 21.872], [8.237, 3.212, 19.572], [9.481, 4.473, 21.871], [2.978, 7.966, 23.457], [1.29, 7.69, 17.863], [0.7, 9.502, 20.222], [9.485, 7.965, 21.872], [0.383, 8.512, 12.971], [2.974, 0.966, 23.454], [6.752, 0.968, 22.068], [2.864, 8.728, 16.955], [0.392, 9.715, 22.352], [5.642, 6.217, 22.356], [4.71, 8.033, 19.576], [8.477, 7.823, 19.867], [9.478, 0.972, 21.869], [1.507, 4.468, 22.067], [9.518, 9.719, 23.82], [9.516, 2.72, 23.822], [8.128, 5.757, 19.874], [9.52, 6.217, 23.828], [1.957, 2.975, 14.171], [10.102, 0.794, 18.46], [1.572, 0.448, 18.994], [6.569, 4.46, 19.506], [6.756, 4.468, 22.066], [2.732, 0.686, 13.323], [3.31, 4.847, 15.851], [9.394, 8.073, 15.003], [4.228, 0.967, 21.872], [7.079, 6.217, 23.885], [4.269, 9.718, 23.83], [4.243, 7.391, 17.646], [2.85, 3.515, 17.296], [8.223, 0.968, 23.454], [2.913, 6.838, 19.986], [4.269, 6.215, 23.825], [8.228, 7.966, 23.456], [1.512, 7.966, 22.066], [2.974, 4.465, 23.456], [7.076, 2.719, 23.883], [6.759, 7.966, 22.068], [5.638, 2.718, 22.356], [7.078, 9.716, 23.882], [8.746, 1.194, 19.849], [7.305, 0.91, 18.347], [5.64, 9.716, 22.357], [5.69, 2.775, 20.254], [8.287, 9.762, 20.168], [0.389, 2.718, 22.353], [3.803, 1.995, 16.429], [8.226, 4.468, 23.455], [1.503, 0.966, 22.065], [9.932, 4.464, 19.639], [0.391, 6.218, 22.356], [5.421, 9.769, 20.299], [9.434, 9.771, 14.022], [4.234, 7.973, 21.875], [4.266, 2.717, 23.824], [1.472, 8.262, 10.91], [5.403, 3.459, 11.756], [3.05, 9.406, 19.017], [9.029, 8.229, 17.971], [5.009, 0.994, 18.953], [1.364, 7.811, 19.715], [10.136, 7.006, 16.504], [1.188, 2.519, 16.633], [0.119, 6.438, 20.207], [6.668, 7.932, 18.857], [1.868, 2.071, 12.186], [6.817, 4.542, 17.522], [8.839, 1.347, 9.826], [2.552, 4.75, 14.18], [4.369, 4.352, 18.522], [0.103, 2.625, 20.281], [8.403, 3.149, 15.879], [5.708, 6.458, 16.266], [8.096, 5.851, 15.804], [6.632, 8.192, 16.048], [5.266, 9.948, 17.586], [1.246, 6.065, 14.011], [9.708, 1.584, 16.42]]}, "structure_after_r2SCAN": {"cell_angstrom": [10.5, 10.5, 29.0], "elements": "O Si O Si O O O Si Si Si Si O O O O O O O Si O O O O O O O O Si Si O O O Si Si Si Si O O O O O Si O Si Si O O Si O O O Si Si Si O O Si O O O O O O O O O O Si Si O O Si O O O O Hf O Hf O Hf O O O O O O O Hf O O O O Hf O Hf Hf Hf Hf Hf O O O O O O O O Hf Hf O O O O O O O O Hf Hf O O Hf O Hf O O Hf O Hf O Hf O O Hf O Hf O Hf Hf O Hf O O Ce O O O Ce Ga Ce O O O Ce O O Ga O O O Ce O O O O Ce", "tags": "11100011011101111000110011011101001011001111000111100000000100000100000112211211111112122112122122112222121111211122211212222222211211212212112211111111111111111111111", "positions_angstrom": [[1.667, 8.062, 15.354], [4.471, 4.776, 11.396], [6.513, 2.531, 9.64], [8.991, 2.382, 6.218], [5.299, 9.043, 7.117], [9.316, 6.219, 5.132], [3.209, 4.621, 12.38], [9.305, 2.12, 11.203], [4.609, 7.704, 7.7], [0.47, 4.777, 10.173], [6.434, 2.333, 11.252], [1.933, 10.274, 10.22], [9.418, 9.768, 7.479], [10.413, 3.403, 10.992], [6.982, 5.912, 9.722], [5.252, 9.315, 12.987], [1.075, 6.124, 10.881], [3.86, 3.095, 8.005], [1.38, 1.75, 6.577], [6.755, 5.609, 5.124], [1.967, 10.418, 16.952], [4.763, 7.586, 9.314], [10.026, 8.776, 5.131], [5.055, 3.831, 5.865], [7.922, 2.674, 11.862], [0.433, 0.548, 14.698], [8.08, 2.36, 7.572], [4.197, 8.627, 13.952], [1.507, 7.615, 13.821], [7.896, 9.761, 12.82], [10.437, 7.407, 7.329], [6.142, 0.733, 11.503], [5.292, 5.45, 5.798], [2.692, 6.386, 6.149], [2.675, 0.915, 9.295], [8.342, 5.941, 8.757], [5.248, 6.216, 11.577], [9.607, 5.296, 9.472], [0.071, 2.704, 6.49], [8.96, 0.892, 5.513], [1.672, 4.194, 9.272], [8.337, 4.483, 16.591], [6.566, 8.471, 10.934], [6.496, 9.706, 12.039], [9.948, 10.167, 5.981], [8.339, 5.241, 7.317], [8.464, 3.611, 5.299], [7.528, 1.564, 8.835], [10.147, 1.121, 12.133], [8.621, 10.38, 15.803], [4.074, 4.931, 9.795], [4.161, 2.634, 6.483], [5.199, 0.071, 7.632], [8.218, 5.172, 5.698], [0.951, 0.298, 5.978], [2.693, 2.35, 5.811], [10.4, 7.28, 5.698], [2.547, 5.174, 7.242], [3.906, 0.121, 8.61], [10.349, 8.581, 9.716], [8.208, 7.57, 8.598], [5.4, 6.366, 7.165], [3.919, 6.022, 5.114], [6.625, 0.3, 8.339], [1.715, 1.569, 8.14], [3.085, 2.022, 10.378], [4.995, 1.237, 6.506], [9.597, 8.398, 8.329], [3.162, 4.442, 8.57], [3.12, 7.67, 7.043], [1.366, 6.71, 5.297], [5.967, 7.056, 10.366], [9.703, 4.672, 17.517], [1.924, 9.662, 23.794], [1.925, 6.164, 23.798], [3.704, 9.647, 15.144], [3.361, 4.862, 19.94], [1.922, 2.661, 23.794], [7.497, 9.528, 17.56], [4.669, 7.278, 14.696], [2.509, 1.058, 15.212], [1.747, 4.382, 18.886], [3.021, 1.792, 18.982], [5.481, 6.004, 20.17], [2.913, 8.051, 13.021], [4.329, 4.414, 21.784], [8.361, 3.174, 19.467], [9.578, 4.419, 21.783], [3.075, 7.912, 23.37], [1.441, 7.604, 17.768], [0.772, 9.437, 20.12], [9.582, 7.912, 21.785], [0.504, 8.536, 12.869], [3.071, 0.912, 23.367], [6.85, 0.914, 21.981], [2.995, 8.635, 16.867], [0.489, 9.662, 22.265], [5.74, 6.163, 22.269], [4.856, 7.975, 19.464], [8.671, 7.692, 19.771], [9.575, 0.918, 21.782], [1.604, 4.414, 21.98], [9.615, 9.666, 23.733], [9.613, 2.666, 23.734], [8.25, 5.691, 19.778], [9.617, 6.164, 23.74], [1.964, 2.892, 14.086], [10.204, 0.768, 18.348], [1.665, 0.373, 18.867], [6.677, 4.414, 19.419], [6.854, 4.415, 21.978], [2.849, 0.62, 13.234], [3.085, 4.851, 15.805], [9.569, 8.03, 14.874], [4.325, 0.913, 21.784], [7.176, 6.163, 23.797], [4.366, 9.664, 23.742], [4.392, 7.339, 17.557], [2.937, 3.478, 17.211], [8.32, 0.914, 23.366], [3.039, 6.772, 19.901], [4.366, 6.161, 23.738], [8.325, 7.913, 23.368], [1.609, 7.913, 21.978], [3.071, 4.411, 23.368], [7.173, 2.666, 23.795], [6.856, 7.912, 21.98], [5.736, 2.665, 22.268], [7.175, 9.662, 23.795], [8.876, 1.181, 19.749], [7.404, 0.993, 18.26], [5.737, 9.662, 22.269], [5.816, 2.722, 20.176], [8.355, 9.694, 19.769], [0.486, 2.664, 22.265], [3.903, 2.011, 16.283], [8.323, 4.414, 23.368], [1.6, 0.913, 21.978], [10.07, 4.404, 19.544], [0.488, 6.164, 22.268], [5.555, 9.7, 20.226], [9.497, 9.764, 13.977], [4.331, 7.919, 21.787], [4.363, 2.663, 23.737], [1.532, 8.262, 10.86], [5.4, 3.469, 11.745], [3.143, 9.309, 18.941], [9.225, 8.054, 17.879], [5.105, 0.958, 18.924], [1.514, 7.772, 19.618], [10.317, 6.915, 16.38], [1.3, 2.429, 16.606], [0.214, 6.414, 20.1], [6.817, 7.805, 18.724], [1.84, 1.938, 12.142], [6.938, 4.571, 17.442], [8.822, 1.347, 9.822], [2.482, 4.686, 14.096], [4.459, 4.249, 18.457], [0.208, 2.558, 20.193], [8.446, 3.137, 15.751], [6.046, 6.622, 16.224], [8.267, 5.838, 15.72], [6.938, 8.33, 16.004], [5.449, 9.867, 17.612], [1.196, 6.036, 13.91], [9.832, 1.608, 16.295]]}, "run_times": ["melt and quench of 2 cells with the learned potential PET-MAD, 64 runs (167 atoms): 2,063 to 5,001 s each on 4 vCPUs (AMD EPYC, Intel Xeon).", "r²SCAN relaxation, 128 runs (167 atoms): 434 to 13,799 s each on 16 vCPUs (AMD EPYC, Intel Xeon).", "HSE06 single point, 4 runs (167 atoms): 563 to 1,136 s each on 16 vCPUs (AMD EPYC, Intel Xeon)."]}